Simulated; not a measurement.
{"formula": "CdZnS2", "space_group": "P-4m2", "property": "point defect", "of": {"defect": "N on S's site"}, "method": {"name": "HSE06 supercell at one k-point, with the atoms held where r²SCAN left them after a search in PBEsol, and corrected for its size", "program": "VASP 6.6.1, with our DFT code for the band gap and the permittivities, and pydefect 0.10.1 for the correction", "known_error": "Only two deep acceptors' levels were checked, which were 0.06 and 0.13 eV deeper than measured."}, "notes": ["Charges from +3 to −1 were calculated, in a supercell of 48 atoms whose images lie 10.5 Å apart. There, at one k-point, VASP relaxed 15 defect structures with PBEsol, and then, with r²SCAN, the best at each charge that the defect held. A relaxation stops, often at its first step in the second functional, once it is predicted to gain under 4 meV more in the first or 8 meV in the second, and that gain is counted. One that runs out of steps may have up to 50 meV left. The size correction (after Kumagai and Oba) uses a static permittivity of 8.8 to 9.1 by axis.", "VASP then ran HSE06 on six of the defect's structures and on the perfect cell, with the atoms held. Those are the states that were stable in r²SCAN or might become so, and the hybrid hasn't tested any other charge. The valence-band top is the perfect cell's highest level, moved by r²SCAN's step from its k-point to the true top, and the gap of 2.5 eV is HSE06's by our DFT code.", "Only the nearest neighbours are listed, so longer bonds may be left out.", "The remaining notes are on the crystal's structure and ground state.", "The gap in r²SCAN is typically 20 to 30% too narrow, by our tests."], "caution": "Some of these results are doubtful; see the notes after them.", "structure": {"cell": {"a": 3.953, "c": 5.709}, "sites": [["Cd", "1a", 0, 0, 0], ["Zn", "1c", 0.5, 0.5, 0.5], ["S", "2g", 0, 0.5, 0.276]], "relaxed_in": "r²SCAN", "starting_structure": "a calculated one from the Materials Project"}, "values": {"host_band_gap_eV": 2.54, "stable_charges": null, "transition_levels": [{"charges": "+2/0", "above_valence_band_eV": null, "below_conduction_band_eV": null}, {"charges": "0/-1", "above_valence_band_eV": 0.59, "below_conduction_band_eV": 1.95}]}, "ground_state": {"method": "r²SCAN", "program": "our DFT code", "energy_above_hull_meV_per_atom": 20, "magnetic_order": "none"}, "notes_on_the_results": {"notes": ["At a charge of +1 it was run only without spin, between two states that have spin. So a lower state there may have been missed, and the level that skips it isn't settled.", "As the Fermi level rises through the gap, the defect's charge seems to go from +2 to 0, then −1. (+2/0) isn't settled, and came out 0.20 eV above the valence-band top and 2.34 eV below the conduction-band bottom. It takes more than one electron at once, but there the charge +1 lies 0.10 eV higher, so near that a negative U isn't shown. (0/−1) lies 0.59 eV above the valence-band top and 1.95 eV below the conduction-band bottom.", "Counting from the valence-band top, the study from r²SCAN's energies, in the same gap, has (0/−1) at 0.69 eV.", "At a charge of −1, it has 2 Zn at 1.95 Å and 2 Cd at 2.18 Å, where S had 2 Zn at 2.35 Å and 2 Cd at 2.53 Å. At a charge of 0, with one unpaired electron and 67% of the atoms' spin on one N, it has 2 Zn at 1.98 Å and 2 Cd at 2.29 Å, where S had 2 Zn at 2.35 Å and 2 Cd at 2.53 Å. At a charge of +2, with one unpaired electron and 71% of the atoms' spin on one N, it has 1 S at 1.68 Å and 2 Zn at 1.97 to 2.08 Å, where S had 2 Zn at 2.35 Å and 2 Cd at 2.53 Å, and lies 1.5 Å off the site, and one S atom has moved 0.8 Å towards the defect's site.", "At a charge of +3, HSE06 leaves a force of 1.0 eV/Å, net of any in the perfect cell, on an atom of a localised state that misses being stable by 0.26 eV, so that state might gain up to some tenths of an eV by relaxing.", "So near the valence-band top, and at so high a charge, (+2/0) may not lie in the gap at all, given the error of the correction for the cell's size.", "HSE06 often makes so wide a gap too narrow, by a few tenths of an eV or, in the widest, by over 2 eV, so levels may lie further from one edge or both than is given, and one just inside the true gap may be missed.", "The remaining notes are on the crystal's structure and ground state.", "Another structure of this formula, one built by analogy in space group I-42d, lies 12 meV per atom below the crystal."]}, "run_times": {"this_property": ["Our DFT code, r²SCAN single point (4 atoms, 96 k-points): 2 s on 4 vCPUs (Intel Xeon).", "Our DFT code, HSE06 single point (4 atoms, 108 k-points): 6 s on 16 vCPUs (Intel Xeon).", "Our DFT code, r²SCAN single point with band energies (4 atoms, 216 k-points, bands at 4 k-points): 4 s on 4 vCPUs (Intel Xeon).", "Our DFT code, r²SCAN DFPT Γ-point phonons, permittivity and Born charges with their ground state (4 atoms, 150 k-points, 600-point k-mesh for the field's response in a reduced basis): 1.7 min on 4 vCPUs (Intel Xeon).", "pydefect, finite-size charge corrections, 27 runs: 1 to 3 s each on 4 vCPUs, summing to 63 s.", "Its runs, timed or not, include those on the perfect crystal, and the semilocal search for the defect's structures."]}}